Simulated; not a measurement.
{"material": "amorphous Si₅₆Al₃₇Zr₇ oxynitride with 6% N", "nominal_atomic_percent": {"Al": 13.4, "N": 3.83, "O": 59.97, "Si": 20.27, "Zr": 2.53}, "how_its_cells_were_made": "The learned potential PET-MAD-S 1.6 cooled 6 melts of about 100 atoms (starting temperature 3700 to 4300 K) at 82 to 95 K/ps, with its pressure corrected to DFT's, to 45% of their starting temperature, and then to 300 K in a few ps. VASP, in r²SCAN+rVV10 without spin, then relaxed each glass's atoms and volume at 0 K. Springs kept the hot anions from pairing. So fast a quench leaves more disorder than a real glass has, and the composition may really crystallise or unmix.", "cell": "Number 1 of 6. One cell's values scatter about the glass's.", "atoms_in_the_cell": {"Al": 14, "N": 4, "O": 61, "Si": 21, "Zr": 2}, "structure": {"method": "A learned potential's quench, last relaxed in r²SCAN+rVV10 by our DFT code.", "cubic_cell_side_angstrom": 10.826, "positions_angstrom": {"Al": [[2.05, 0.06, 5.08], [5.95, 8.79, 3.41], [8.88, 0.16, 5.68], [3.19, 4.18, 7.21], [8.44, 10.47, 2.28], [9.85, 2.67, 8.94], [4.2, 5.13, 10.48], [3.89, 3.07, 1.62], [1.82, 0.91, 8.11], [8.61, 5.16, 9.06], [4.59, 0.49, 2.87], [9.84, 10.11, 8.76], [3.9, 2.39, 9.29], [2.68, 2.47, 4.23]], "N": [[7.94, 3.09, 3.1], [2.46, 3.31, 2.68], [1.02, 5.36, 1.18], [2.54, 5.74, 6.48]], "O": [[0.87, 10.18, 9.1], [7.27, 0.14, 6.18], [1.28, 1.75, 5.1], [1.04, 7.79, 10.6], [10.42, 7.98, 3.38], [4.95, 3.94, 7.37], [2.35, 7.95, 8.34], [5.23, 2.25, 2.76], [5.93, 8.21, 10.07], [3.62, 3.45, 10.69], [7.87, 6.71, 8.69], [8.3, 9.26, 9.19], [2.04, 7.73, 4.78], [2.92, 0.92, 9.62], [5.76, 7.96, 4.94], [1.08, 0.66, 0.67], [4.65, 4.82, 1.69], [1.94, 7.81, 2.2], [9.63, 10.03, 6.96], [5.63, 2.2, 9.32], [6.65, 2.9, 0.76], [4.87, 9.78, 6.56], [3.35, 5.45, 8.85], [9.3, 4.4, 1.12], [10.68, 3.66, 3.11], [3.64, 1.11, 1.32], [7.75, 8.8, 2.79], [5.37, 7.31, 2.33], [1.26, 9.93, 3.86], [5.9, 4.85, 10.01], [9.73, 0.93, 9.74], [2.71, 2.65, 7.98], [3.62, 3.38, 5.41], [6.44, 3.32, 5.26], [3.93, 5.93, 4.06], [6.84, 8.38, 7.39], [5.02, 1.45, 6.29], [7.11, 0.67, 2.05], [8.08, 3.47, 9.52], [4.59, 7.26, 7.32], [6.49, 5.33, 3.61], [5.7, 10.57, 4.19], [3.36, 6.68, 0.37], [9.97, 5.77, 9.92], [8.61, 4.79, 5.16], [9.65, 1.81, 1.51], [10.48, 8.23, 8.52], [9.49, 1.76, 5.58], [2.13, 10.74, 6.76], [0.09, 3.36, 10.15], [9.6, 10.18, 1.03], [1.38, 5.47, 3.93], [9.34, 4.16, 7.72], [0.2, 1.87, 7.68], [9.18, 10.31, 3.99], [10.11, 6.35, 6.6], [0.23, 3.9, 5.91], [3.07, 9.61, 0.2], [4.96, 9.69, 2.14], [3.32, 0.81, 4.07], [8.51, 8.06, 5.23]], "Si": [[10.3, 0.72, 0.5], [7.13, 8.16, 9.03], [0.08, 2.3, 6.05], [6.51, 3.34, 10.04], [5.47, 8.29, 6.47], [9.79, 4.83, 6.28], [1.76, 6.87, 0.88], [5.08, 5.79, 2.93], [3.15, 6.67, 7.75], [1.1, 8.52, 9.16], [7.39, 4.18, 4.3], [2.52, 6.16, 4.85], [1.24, 4.44, 2.69], [9.03, 8.63, 3.87], [9.4, 3.25, 2.24], [5.74, 0.11, 5.8], [10.58, 4.74, 0.14], [5.1, 3.03, 6.08], [2.63, 0.34, 0.3], [1.19, 8.37, 3.55], [6.77, 2.23, 2.18]], "Zr": [[9.06, 7.93, 7.12], [4.54, 8.39, 0.68]]}}, "density": {"method": "The volume that VASP's r²SCAN+rVV10 gave after the learned potential's quench.", "known_error": "It was 4% from the measured density (root mean square) in 45 oxide glasses and dense films.", "g_per_cm3": 2.86}, "thermal_conductivity": {"method": "Calculated by the harmonic theory of Allen and Feldman, in r²SCAN+rVV10 without spin, by our plane-wave PAW DFT code. That relaxed the cell's atoms again at its volume, to 0.003 eV/Å, and found its force constants by perturbation theory, at 500 eV and Γ. They were interpolated to 4×4×4 wavevectors, with the long-ranged forces of the Born charges. A mode's diffusivity sums its couplings to the others by the heat flux, and we gave that sum's delta function a Gaussian's standard deviation of 1.5 meV, which is four spacings of the lower half of the modes. The modes have Bose–Einstein statistics, and the structure is frozen at every temperature. Anharmonicity, the long free paths of sound waves, any electrons' heat and a film's interfaces are left out.", "known_error": "It usually reads low, and it failed its check on films. For about 55 bulk oxide glasses at room temperature, it gave a median 0.8 of the measured value, and 0.65 to 1.1 for eight in ten. About a quarter of those were measured as diffusivities, which we multiplied by our own heat capacities. For 19 oxide and nitride films the median was 0.8 too, but that range was 0.5 to 1.6, and it predicted the changes between one laboratory's films no better than assuming none. In–Zn and In–Ga–Zn oxides read 0.45 to 0.75, and no oxide of Hf or Zr could be checked. Other temperatures are nearly unchecked, and the cold values can be much lower still, as Si₃N₄'s was at 100 K.", "at_300_k_w_per_m_k": 1.04, "along_x_y_and_z_at_300_k_w_per_m_k": [1.06, 1.01, 1.04], "by_temperature_w_per_m_k": {"100 K": 0.467, "150 K": 0.682, "200 K": 0.837, "250 K": 0.951, "300 K": 1.04, "400 K": 1.15, "500 K": 1.22, "600 K": 1.27}}, "dielectric_response": {"method": "Perturbation theory in r²SCAN+rVV10 by our DFT code, on a shifted 2×2×2 mesh, with the ions' part from the harmonic modes at Γ. One soft mode can dominate that part in a cell.", "known_error": "These weren't themselves checked against measurements. In 356 oxide cells both constants were a median 2% above those of a method in VASP, whose static constant erred by about 25% against measured oxides. That one was 1.6 to 1.8 times too high for five of nine films with much La or Zr, and only 0.4 to 0.6 of the four highest measured constants, those of Nb₂O₅, SrTa₂O₆, LaLuO₃ and a bismuth borate.", "electronic_dielectric_constant": 2.65, "static_dielectric_constant": 6.39, "mean_born_charges_e": {"Al": 2.79, "N": -2.07, "O": -1.78, "Si": 3.28, "Zr": 4.47}}, "run_times": ["r²SCAN+rVV10 relaxation, perturbation theory with a field and Allen–Feldman sums in our DFT code (102 atoms): 409 s on 16 vCPUs (AMD EPYC)."]}